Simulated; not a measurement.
{"formula": "Nb2S9", "space_group": "P-1", "property": "lattice thermal conductivity", "of": {"temperature_K": 300}, "method": {"name": "the phonons' Boltzmann equation with three-phonon, four-phonon and isotope scattering, and wave-like tunnelling between branches, on forces from r²SCAN+rVV10", "program": "The DFT code, phono3py 4.13 and FourPhonon 1.3, with our own scripts for the force constants", "known_error": "In our test of r²SCAN+rVV10 near 300 K on 14 crystals of layers or chains, and none of molecules, it was typically a factor of 1.4 from the measured value, and mostly too high."}, "notes": ["The conductivity is a mean over directions, for the perfect lattice as it is at 0 K, whether or not that survives to this temperature.", "The force constants were fitted to the forces in 142 randomly displaced supercells, with Born charges found by perturbation theory with r²SCAN.", "Across weak bonds the value is the least sure: in three layered crystals, other random supercells moved it by 11 to 24%, and the ratio of the best direction to the worst by up to 37%.", "The strongest bonds set the cubic forces' share, which says little of a loosely held atom.", "The carriers' medians are weighted by the heat that each mode carries, and that of the free path needn't be the product of the other two. These medians follow whichever modes still carry the heat, so more scattering can raise them.", "The carriers' speed along a direction is only its part that way, and the figures that name no direction are of the mean.", "Branches are counted from the lowest at each wavevector.", "The phonons' mesh has 343 wavevectors, and a listed mode's share of the heat is that of all its equivalent wavevectors together. The modes nearest Γ also stand for the longer waves that the mesh misses, so their shares, and those of the lowest frequencies, depend on the mesh. The four-phonon rates are sampled at random, so the lifetime and share of a mode that is scattered mostly that way can be far off.", "Tunnelling between branches is in the conductivity, and is left out of the shares of the heat and of the medians.", "An element's sites are numbered in the order in which the structure lists them.", "Wavevectors q are in the reciprocal axes of the conventional cell.", "The remaining notes are on the crystal's structure and ground state.", "The gap in r²SCAN+rVV10 is typically 20 to 30% too narrow, by our tests."], "values": {"conductivity_W_per_m_K": 2.6, "conductivity_by_axis_W_per_m_K": {"a": 2.6, "b": 2.2, "c": 2.2}, "principal_conductivities_W_per_m_K": [0.76, 1.2, 5.8], "isotopically_pure_conductivity_W_per_m_K": 2.6, "conductivity_in_100_nm_grains_W_per_m_K": 1.9, "conductivity_by_axis_within_one_100_nm_grain_W_per_m_K": {"a": 1.9, "b": 1.5, "c": 1.6}, "frequency_below_which_heat_is_carried_in_100_nm_grains_cm-1": {"50%": 46, "90%": 116}, "percent_of_heat_by_the_lowest_three_branches_in_100_nm_grains": 52, "lattice_thermal_diffusivity_mm2_per_s": 1.6, "isochoric_heat_capacity_MJ_per_m3_K": 1.59, "heat_carriers": {"median_free_path_nm": 28, "median_speed_km_per_s": 2.1, "median_lifetime_ps": 14, "percent_of_heat_capacity_that_carries_half_the_heat": 1.3}, "heat_carriers_along_the_best_direction": {"median_speed_km_per_s": 2.2, "median_lifetime_ps": 12, "percent_of_heat_capacity_that_carries_half_the_heat": 1.1}, "heat_carriers_along_the_worst_direction": {"median_speed_km_per_s": 1.3, "median_lifetime_ps": 20, "percent_of_heat_capacity_that_carries_half_the_heat": 0.22}, "frequency_below_which_heat_is_carried_cm-1": {"50%": 38, "90%": 105}, "percent_of_heat_by_frequency_cm-1": {"0 to 20": 10, "20 to 40": 41, "40 to 60": 17, "60 to 80": 11, "80 to 100": 7, "100 to 120": 8, "120 to 140": 2, "over 140": 4}, "percent_of_heat_by_branch": {"1": 17, "2": 20, "3": 25, "4": 4, "5": 4, "6": 5, "7 to 66": 25}, "modes_that_carry_the_most_heat": [{"branch": 3, "at": "q = (0, 1/7, 0)", "equivalent_wavevectors": 2, "frequency_cm-1": 24, "speed_km_per_s": 5.1, "lifetime_ps": 48, "percent_of_heat": 4.5}, {"branch": 3, "at": "q = (0, 0, 1/7)", "equivalent_wavevectors": 2, "frequency_cm-1": 24, "speed_km_per_s": 5.1, "lifetime_ps": 44, "percent_of_heat": 4.4}, {"branch": 3, "at": "q = (1/7, 0, 0)", "equivalent_wavevectors": 2, "frequency_cm-1": 25, "speed_km_per_s": 4.7, "lifetime_ps": 34, "percent_of_heat": 2.9}, {"branch": 3, "at": "q = (1/7, 0, 1/7)", "equivalent_wavevectors": 2, "frequency_cm-1": 43, "speed_km_per_s": 4.9, "lifetime_ps": 24, "percent_of_heat": 1.8}, {"branch": 3, "at": "q = (0, 1/7, 1/7)", "equivalent_wavevectors": 2, "frequency_cm-1": 44, "speed_km_per_s": 4.3, "lifetime_ps": 18, "percent_of_heat": 1.0}, {"branch": 3, "at": "q = (1/7, −1/7, 1/7)", "equivalent_wavevectors": 2, "frequency_cm-1": 31, "speed_km_per_s": 3.6, "lifetime_ps": 22, "percent_of_heat": 0.9}, {"branch": 2, "at": "q = (0, 0, 1/7)", "equivalent_wavevectors": 2, "frequency_cm-1": 13, "speed_km_per_s": 2.1, "lifetime_ps": 46, "percent_of_heat": 0.8}, {"branch": 3, "at": "q = (1/7, 1/7, −1/7)", "equivalent_wavevectors": 2, "frequency_cm-1": 31, "speed_km_per_s": 3.6, "lifetime_ps": 20, "percent_of_heat": 0.8}], "heat_capacity_weighted_anharmonic_linewidth_percent_of_frequency": 1.5, "cubic_forces_at_classical_thermal_displacements_percent_of_harmonic": 16, "four_phonon_percent_of_heat_carrying_phonons_scattering": 16, "tunnelling_percent_of_conductivity": 6}, "structure": {"cell": {"a": 7.793, "b": 8.143, "c": 7.886, "alpha": 98.66, "beta": 91.12, "gamma": 94.31}, "sites": [["Nb", "2i", 0.0921, 0.1371, 0.1006], ["Nb", "2i", 0.4133, 0.3958, 0.3591], ["S", "2i", 0.0087, 0.5847, 0.7934], ["S", "2i", 0.0323, 0.8592, 0.1928], ["S", "2i", 0.0916, 0.3104, 0.4102], ["S", "2i", 0.1781, 0.0031, 0.8114], ["S", "2i", 0.2301, 0.4304, 0.084], ["S", "2i", 0.3503, 0.6933, 0.4632], ["S", "2i", 0.3978, 0.0927, 0.2061], ["S", "2i", 0.4258, 0.3343, 0.6635], ["S", "2i", 0.4398, 0.7371, 0.8947]], "relaxed_in": "r²SCAN+rVV10", "starting_structure": "a guess, made by putting other elements into another crystal's structure, and relaxing or resizing it with learned potentials"}, "ground_state": {"method": "r²SCAN+rVV10", "program": "dft", "energy_above_hull_meV_per_atom": 26, "magnetic_order": "none"}, "notes_on_the_results": {"notes": ["The direction of the lowest principal value lies 39° from c.", "The conductivity would be 22% higher without four-phonon scattering, and 1% lower in the relaxation-time approximation.", "Our own correction for the longest sound waves, which phono3py's mesh samples poorly, gives 11% of the conductivity.", "The grains' walls are taken to scatter every phonon. The conductivity in grains includes 0.17 W/(m K) of tunnelling, which was calculated again with the walls' scattering added to the modes' widths. The values by axis within one grain include tunnelling.", "Tunnelling isn't calculated again for the mean values without four-phonon scattering and with one isotope of each element, but is held at 0.16 W/(m K).", "By the fitted force constants, the lowest optical mode at Γ is 47 cm⁻¹, with 97% of its kinetic energy on S (17% on S9 and 12% on S5); and the lowest mode of the waves that double the cell, at q = (0, 1/2, 1/2), is 18 cm⁻¹, with 60% of its kinetic energy on S and 40% on Nb (21% on Nb2 and 19% on Nb1). Under 40 cm⁻¹ the fit can be off by tens of cm⁻¹, and can hide a weak instability. A mode can be low because its atoms are heavy, so these shares needn't show which atom is held most loosely.", "A separate calculation of its harmonic spectrum, by frozen waves, found no imaginary mode at its own wavevectors."]}, "run_times": {"this_property": ["Drawing of randomly displaced supercells: 3 s on 4 vCPUs (AMD EPYC).", "r²SCAN+rVV10 single point, 146 runs: from 8 s (88 atoms, 2 k-points) to 47 s (110 atoms, 12 k-points) on 16 vCPUs, summing to 41 min.", "r²SCAN DFPT permittivity and Born charges with their ground state (22 atoms, 48 k-points, further k-points of its own for the field's response): 69 s on 16 vCPUs (AMD EPYC).", "phono3py and FourPhonon, phonon Boltzmann transport with three-phonon scattering and randomly sampled four-phonon processes, after a fit of force constants to given forces (22 atoms, 343 three-phonon q-points): 25 min on 16 vCPUs (AMD EPYC).", "Together these used 18 vCPU-hours."]}}